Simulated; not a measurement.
{"formula": "Na3LiMn2O6", "space_group": "C2/m", "property": "band gap and magnetic moments under pressure", "method": {"name": "r²SCAN+U (U = 1.7 eV on Mn), from cells of slightly less and more volume with the shape and atoms relaxed, at 0 K", "program": "dft", "known_error": "In our tests of r²SCAN on nine mostly stiff crystals without moments, the gap's dE/d ln V was on average 1.0 eV from the measured one and its dE/dP 7 meV per GPa, though a soft crystal's error per GPa can be many times that, and those tests say nothing of a magnet's slopes."}, "notes": ["The remaining notes are on the crystal's structure and ground state.", "In our tests on oxides, the gap in r²SCAN with a U missed measured ones by 0.5 eV on average, and was about as often too wide as too narrow.", "r²SCAN+U can choose the wrong magnetic order, or give one to a crystal that really has none."], "caution": "The crystal's structure or ground state is in some doubt; see the notes after the results.", "structure": {"cell": {"a": 5.06, "b": 8.767, "c": 5.524, "beta": 107.86}, "sites": [["Na", "2a", 0, 0, 0], ["Na", "4g", 0, 0.3418, 0], ["Li", "2d", 0, 0.5, 0.5], ["Mn", "4h", 0, 0.1671, 0.5], ["O", "4i", 0.2075, 0, 0.6962], ["O", "8j", 0.2458, 0.3202, 0.6974]], "relaxed_in": "r²SCAN+U (U = 1.7 eV on Mn)", "starting_structure": "a calculated one from the Alexandria database"}, "values": {"gap_slope_with_pressure_meV_per_GPa": 29.7, "gap_slope_with_log_volume_eV": -3.57, "least_direct_gap_slope_with_log_volume_eV": -4.06, "log_moment_slope_with_log_volume": 0.4, "hydrostatic_bulk_modulus_GPa": 120}, "ground_state": {"method": "r²SCAN+U", "program": "dft", "energy_above_hull_meV_per_atom": 0, "band_gap_eV": 2.44, "magnetic_order": "ferromagnetic", "kind_of_order_is_decided_in_this_method": false}, "notes_on_the_results": {"notes": ["With 2% less and more volume (steps of 0.02 in ln V), and the shape and atoms relaxed, in the same magnetic order, the pressure changes by +2.51 and −2.29 GPa, which is a bulk modulus of 120 GPa. Each 1% of volume changes a by 0.31%, b by 0.31% and c by 0.39%, and the angles too.", "The r²SCAN+U gap changes by +72 meV when squeezed and by −71 meV when stretched, so dE/d ln V is −3.57 eV and dE/dP is 29.7 meV per GPa.", "The least direct gap changes by +82 meV when squeezed and by −81 meV when stretched, so its dE/d ln V is −4.06 eV and its dE/dP is 33.8 meV per GPa.", "The integral of the spin density's size, which is 0.56 μB per atom, changes by −0.78% when squeezed and by +0.83% when stretched, so d ln m/d ln V is 0.40. The net moment doesn't change.", "The remaining notes are on the crystal's structure and ground state.", "The magnetic order is undecided, since the lowest states are too close to rank with confidence.", "The gap depends on the order: in r²SCAN+U and on the same k-points, another state, with opposed spins and no net moment, has a gap that is 0.18 eV wider."]}, "run_times": {"this_property": ["r²SCAN+U relaxation in a fixed cell, 7 runs (12 atoms, 360 k-points, spin-polarised): from 21 s (2 steps) to 61 s (4 steps) on 16 vCPUs (Intel Xeon), summing to 4.4 min.", "r²SCAN+U single point with band energies, 3 runs (12 atoms, 360 k-points, spin-polarised): from 17 s (bands at 79 k-points) to 19 s (bands at 71 k-points) on 16 vCPUs (Intel Xeon), summing to 53 s.", "Together these used 84 vCPU-minutes."]}}